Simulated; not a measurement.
{"material": "amorphous SiO₂/largely crystalline HfO₂ with an oxide layer of 50% Bi and 50% Ca", "family": "dipole layers between amorphous silica and largely crystalline hafnia", "design": {"dopant": "Ca", "codopant": "Bi", "share": 50}, "added_cations_1e14_per_cm2": {"Bi": 3.63, "Ca": 3.63}, "method": "Learned potentials made this structure. NEP89 quenched the two films, and PET-MAD relaxed them, and then, with every mass set to 25 u, melted the middle of the stack at 5000 K, held it at 3200 K for 4.5 ps, cooled it to 1400 K in 9 ps and then to 100 K, and relaxed it. r²SCAN at 500 eV (PAW, Γ point, dipole correction) then relaxed it for up to 12 steps, towards 0.12 eV/Å. Atoms tagged 0 stayed where the potentials put them, and those tagged 2 moved as one body. The undoped stacks' and crystalline oxides' values were calculated beforehand in the DFT code, with the same PAW files. A threshold shift is the vacuum step of a blank, which is the same stack with a layer of HfO₂, less this stack's.", "check_against_measurements": "This method missed its check: for six elements, differences between mean shifts were 0.32 V off, where 0.25 was allowed and predicting no change gives 0.44. That supports a large change's direction, and not its size. The other quantities are unchecked. No measured shift was compared for Bi. No measured shift was compared for Ca.", "limits": "There is no silicon channel, gate metal or fixed charge, and the layer was put at the interface by hand. The potentials have no explicit long-range electrostatics. PET-MAD's energies favour large dipoles more than r²SCAN's do, so it probably exaggerates differences between layers. The slab's free faces can set its gap. The melt's height is fixed by an assumed volume for each oxide, which the added thickness mostly repeats.", "note": "This is one small glass. Its step scatters from glass to glass by 0.6 to 1.2 V, depending on the layer, so only the mean of many is a prediction. A state's shares are as the DFT code divides it among the atoms, and another division would give other shares.", "zero_of_the_shifts": "The blank only adds HfO₂ to HfO₂, which should shift nothing, yet its vacuum step lies 0.26 ± 0.05 V from that of the stack with no layer, for an unknown cause. So the zero of these shifts is unsure by about that much, and those from the blank were mostly more negative than the measured ones.", "threshold_shift_of_all_cells_V": {"mean": -0.897, "standard_error": 0.081, "cells": 127, "mean_from_the_stack_with_no_layer": -0.626}, "r2SCAN": {"vacuum_step_hafnia_less_silica_eV": -1.247, "slab_gap_eV": 3.566, "highest_filled_state_shares": {"O": 0.77, "Si": 0.02, "Hf": 0.01, "Bi": 0.19, "Ca": 0.01}, "lowest_empty_state_shares": {"O": 0.43, "Si": 0.01, "Hf": 0.02, "Bi": 0.53, "Ca": 0.01}, "threshold_shift_V": 0.221, "largest_force_left_eV_per_angstrom": 0.103, "dopants": {"Bi": {"effective_coordination_number": 3.48, "oxygen_bond_angstrom": 2.183, "share_of_its_oxygens_on_Si": 0.54, "share_of_its_oxygens_on_Hf": 0.31}, "Ca": {"effective_coordination_number": 4.2, "oxygen_bond_angstrom": 2.337, "share_of_its_oxygens_on_Si": 0.4, "share_of_its_oxygens_on_Hf": 0.53}}, "Si_O_Si_bridges": 43, "oxygens_on_one_Si": 10, "O_O_bonds": 0}, "structure_from_the_learned_potentials": {"cell_angstrom": [10.5, 10.5, 29.0], "elements": "O Si O Si O O O O O O Si O Si O O O O Si O Si O O O Si O O Si O O O O Si Si Si O O Si O Si O O O O O O O Si Si Si O Si O Si Si O Si O O O O Si O Si Si O O O O O O Si O O Hf O O O O O O O Hf O O Hf O O Hf Hf Hf Hf O O O O O Hf O O O O O Hf O Hf Hf Hf O Hf O Hf Hf O O O Hf O Hf Hf O O O O Hf O O O O O O Hf O O Hf O O Hf O O Hf Hf O O O Bi Ca O O Ca O O Ca Ca Bi O Bi O O O O Bi O", "tags": "100011000101101101011011100110011111000111001110001001111000010000000100112112122211122211122211212112212121122112112112212212222112221121122211111111111111111111", "positions_angstrom": [[4.275, 4.137, 9.505], [8.499, 0.38, 6.326], [6.005, 5.307, 7.918], [9.253, 5.872, 6.861], [8.822, 4.389, 11.486], [7.029, 3.776, 9.719], [2.183, 1.842, 8.107], [8.112, 10.235, 7.769], [0.698, 2.908, 6.187], [6.522, 0.801, 9.778], [9.8, 2.844, 7.034], [2.335, 5.816, 10.44], [1.061, 2.053, 9.225], [5.594, 0.103, 7.3], [1.648, 3.399, 9.997], [10.466, 2.203, 12.131], [1.512, 9.627, 7.776], [6.528, 1.2, 11.378], [10.091, 1.973, 8.37], [8.049, 7.678, 9.232], [6.185, 4.871, 11.872], [7.318, 10.379, 5.314], [6.933, 1.42, 15.152], [5.082, 3.724, 12.326], [7.916, 1.902, 11.863], [7.854, 5.862, 6.029], [1.434, 7.113, 6.012], [10.158, 10.053, 11.986], [2.617, 8.324, 9.77], [1.994, 0.681, 5.746], [9.397, 4.352, 7.4], [9.736, 8.558, 11.528], [0.714, 0.775, 11.852], [2.933, 4.318, 10.432], [8.777, 7.962, 12.643], [6.189, 10.439, 12.299], [5.011, 2.874, 6.111], [5.503, 6.865, 5.811], [4.252, 7.87, 5.819], [9.071, 8.622, 10.059], [0.519, 7.496, 11.378], [1.102, 0.84, 10.27], [9.069, 6.907, 8.125], [4.816, 9.271, 5.103], [6.751, 8.667, 8.918], [3.531, 4.076, 11.942], [7.421, 4.925, 10.805], [2.5, 8.381, 8.167], [2.096, 2.129, 6.502], [8.59, 2.023, 6.304], [2.105, 7.319, 10.978], [5.71, 4.23, 5.53], [5.738, 3.947, 8.795], [4.832, 8.324, 15.322], [6.373, 5.366, 18.25], [9.045, 2.95, 12.384], [4.784, 6.758, 14.939], [1.685, 7.072, 7.632], [0.053, 6.23, 5.893], [9.991, 10.393, 6.02], [1.025, 9.971, 6.246], [5.351, 2.317, 11.551], [6.66, 10.376, 8.482], [6.28, 5.552, 6.318], [3.852, 8.416, 7.286], [5.303, 1.534, 5.229], [3.381, 3.003, 6.077], [5.571, 2.79, 7.656], [1.128, 8.597, 5.417], [1.994, 0.488, 12.776], [5.718, 0.02, 5.677], [2.946, 6.941, 5.326], [4.71, 2.562, 19.968], [8.078, 9.296, 18.51], [6.436, 9.218, 22.077], [3.987, 8.384, 16.745], [1.231, 7.825, 19.535], [6.434, 3.972, 22.078], [9.029, 3.508, 13.863], [8.187, 3.645, 23.889], [8.186, 8.897, 23.89], [4.684, 5.086, 22.372], [0.888, 4.825, 16.402], [9.436, 8.01, 17.489], [9.849, 1.284, 19.698], [9.935, 9.22, 22.074], [1.193, 1.203, 23.837], [8.185, 10.334, 22.364], [1.173, 4.29, 18.298], [3.066, 1.28, 19.674], [8.116, 4.075, 18.635], [9.938, 1.245, 21.883], [4.687, 1.203, 23.836], [2.932, 3.973, 22.079], [6.475, 2.871, 18.266], [9.854, 5.542, 18.418], [4.687, 10.333, 22.365], [4.736, 0.022, 20.23], [1.183, 3.643, 23.897], [6.466, 0.108, 18.206], [8.164, 0.019, 20.222], [6.436, 6.496, 21.887], [2.935, 7.749, 23.468], [8.074, 5.374, 20.255], [2.935, 2.496, 23.464], [4.695, 4.016, 18.522], [9.936, 2.499, 23.465], [4.471, 7.882, 19.704], [9.719, 6.14, 16.404], [1.181, 8.896, 23.891], [1.185, 5.084, 22.371], [10.015, 6.883, 19.858], [8.206, 2.536, 20.023], [2.938, 1.25, 21.877], [10.212, 2.897, 18.505], [2.87, 6.692, 19.81], [4.681, 3.643, 23.892], [6.39, 6.714, 19.731], [4.798, 9.371, 18.344], [9.938, 3.968, 22.078], [8.178, 1.206, 23.834], [1.205, 5.271, 20.212], [1.192, 6.456, 23.841], [1.184, 10.336, 22.364], [2.666, 2.986, 18.594], [2.94, 6.499, 21.884], [2.934, 9.224, 22.082], [9.935, 6.495, 21.887], [8.187, 6.455, 23.842], [9.595, 0.143, 18.075], [6.446, 1.466, 19.756], [6.434, 1.246, 21.878], [4.687, 8.893, 23.89], [6.436, 7.747, 23.469], [3.392, 0.276, 18.028], [4.724, 3.781, 16.494], [9.936, 7.752, 23.466], [4.675, 5.357, 20.221], [6.483, 8.07, 18.215], [6.433, 2.498, 23.462], [8.187, 5.085, 22.369], [4.686, 6.453, 23.846], [8.453, 4.284, 16.673], [2.993, 5.574, 18.133], [3.728, 9.728, 12.331], [2.736, 6.261, 15.898], [7.578, 6.403, 10.195], [8.409, 6.32, 15.003], [6.448, 5.261, 15.508], [0.65, 7.336, 15.507], [2.954, 7.737, 12.266], [9.536, 5.994, 13.192], [8.953, 2.269, 15.745], [0.393, 9.336, 16.464], [9.501, 10.378, 15.32], [4.938, 2.021, 15.324], [6.343, 8.916, 15.522], [8.284, 7.902, 19.972], [5.289, 3.6, 13.913], [1.198, 0.546, 20.166], [7.641, 9.895, 14.157], [4.04, 9.385, 14.337]]}, "structure_after_r2SCAN": {"cell_angstrom": [10.5, 10.5, 29.0], "elements": "O Si O Si O O O O O O Si O Si O O O O Si O Si O O O Si O O Si O O O O Si Si Si O O Si O Si O O O O O O O Si Si Si O Si O Si Si O Si O O O O Si O Si Si O O O O O O Si O O Hf O O O O O O O Hf O O Hf O O Hf Hf Hf Hf O O O O O Hf O O O O O Hf O Hf Hf Hf O Hf O Hf Hf O O O Hf O Hf Hf O O O O Hf O O O O O O Hf O O Hf O O Hf O O Hf Hf O O O Bi Ca O O Ca O O Ca Ca Bi O Bi O O O O Bi O", "tags": "100011000101101101011011100110011111000111001110001001111000010000000100112112122211122211122211212112212121122112112112212212222112221121122211111111111111111111", "positions_angstrom": [[4.28, 4.129, 9.501], [8.499, 0.38, 6.326], [6.005, 5.307, 7.918], [9.253, 5.872, 6.861], [8.807, 4.34, 11.53], [7.023, 3.768, 9.725], [2.183, 1.842, 8.107], [8.112, 10.235, 7.769], [0.698, 2.908, 6.187], [6.508, 0.786, 9.782], [9.8, 2.844, 7.034], [2.365, 5.799, 10.432], [1.063, 2.045, 9.23], [5.594, 0.103, 7.3], [1.658, 3.386, 10.008], [10.478, 2.169, 12.14], [1.512, 9.627, 7.776], [6.53, 1.154, 11.392], [10.091, 1.973, 8.37], [8.051, 7.656, 9.257], [6.188, 4.826, 11.905], [7.318, 10.379, 5.314], [6.891, 1.311, 15.196], [5.091, 3.681, 12.368], [7.934, 1.837, 11.852], [7.854, 5.862, 6.029], [1.434, 7.113, 6.012], [10.204, 10.023, 11.991], [2.646, 8.313, 9.766], [1.994, 0.681, 5.746], [9.397, 4.352, 7.4], [9.775, 8.523, 11.556], [0.749, 0.752, 11.852], [2.95, 4.298, 10.44], [8.85, 7.927, 12.704], [6.19, 10.385, 12.295], [5.011, 2.874, 6.111], [5.503, 6.865, 5.811], [4.252, 7.87, 5.819], [9.06, 8.585, 10.109], [0.562, 7.488, 11.357], [1.117, 0.829, 10.264], [9.069, 6.907, 8.125], [4.816, 9.271, 5.103], [6.765, 8.663, 8.925], [3.55, 4.04, 11.945], [7.42, 4.896, 10.834], [2.5, 8.381, 8.167], [2.096, 2.129, 6.502], [8.59, 2.023, 6.304], [2.143, 7.301, 10.974], [5.71, 4.23, 5.53], [5.738, 3.947, 8.795], [4.868, 8.224, 15.374], [6.331, 5.237, 18.367], [9.042, 2.889, 12.404], [4.754, 6.65, 15.03], [1.685, 7.072, 7.632], [0.053, 6.23, 5.893], [9.991, 10.393, 6.02], [1.025, 9.971, 6.246], [5.368, 2.28, 11.586], [6.66, 10.376, 8.482], [6.28, 5.552, 6.318], [3.852, 8.416, 7.286], [5.303, 1.534, 5.229], [3.381, 3.003, 6.077], [5.571, 2.79, 7.656], [1.128, 8.597, 5.417], [2.043, 0.481, 12.759], [5.718, 0.02, 5.677], [2.946, 6.941, 5.326], [4.655, 2.437, 20.09], [8.02, 9.163, 18.638], [6.38, 9.1, 22.204], [4.014, 8.336, 16.785], [1.176, 7.676, 19.651], [6.378, 3.853, 22.205], [9.011, 3.408, 13.899], [8.13, 3.527, 24.016], [8.13, 8.779, 24.017], [4.628, 4.968, 22.499], [0.862, 4.711, 16.523], [9.381, 7.886, 17.6], [9.797, 1.15, 19.819], [9.879, 9.102, 22.2], [1.136, 1.085, 23.964], [8.128, 10.216, 22.49], [1.134, 4.168, 18.416], [3.006, 1.154, 19.794], [8.081, 3.935, 18.758], [9.882, 1.127, 22.009], [4.63, 1.085, 23.963], [2.876, 3.854, 22.206], [6.423, 2.74, 18.396], [9.806, 5.412, 18.527], [4.63, 10.215, 22.491], [4.682, -0.1, 20.348], [1.127, 3.525, 24.024], [6.411, -0.022, 18.322], [8.108, -0.109, 20.344], [6.379, 6.378, 22.014], [2.878, 7.631, 23.595], [8.034, 5.244, 20.372], [2.878, 2.378, 23.591], [4.643, 3.877, 18.639], [9.879, 2.381, 23.592], [4.4, 7.75, 19.792], [9.701, 6.024, 16.512], [1.124, 8.778, 24.018], [1.129, 4.966, 22.498], [9.958, 6.74, 19.985], [8.156, 2.404, 20.138], [2.881, 1.131, 22.003], [10.186, 2.773, 18.659], [2.814, 6.557, 19.941], [4.625, 3.525, 24.019], [6.333, 6.579, 19.85], [4.747, 9.254, 18.45], [9.882, 3.85, 22.205], [8.122, 1.088, 23.961], [1.152, 5.136, 20.333], [1.135, 6.338, 23.967], [1.128, 10.218, 22.49], [2.618, 2.859, 18.718], [2.884, 6.381, 22.011], [2.877, 9.106, 22.209], [9.878, 6.377, 22.014], [8.131, 6.337, 23.969], [9.536, 0.011, 18.191], [6.388, 1.335, 19.879], [6.377, 1.128, 22.005], [4.63, 8.775, 24.017], [6.38, 7.629, 23.596], [3.314, 0.138, 18.158], [4.695, 3.65, 16.59], [9.879, 7.633, 23.593], [4.621, 5.224, 20.34], [6.431, 7.934, 18.343], [6.377, 2.38, 23.589], [8.131, 4.967, 22.496], [4.629, 6.335, 23.973], [8.412, 4.148, 16.789], [2.95, 5.45, 18.249], [3.772, 9.678, 12.359], [2.722, 6.194, 16.045], [7.584, 6.373, 10.215], [8.405, 6.191, 15.101], [6.424, 5.173, 15.647], [0.628, 7.236, 15.642], [3.005, 7.684, 12.262], [9.511, 5.939, 13.284], [8.911, 2.18, 15.789], [0.313, 9.244, 16.591], [9.435, 10.273, 15.414], [4.902, 1.941, 15.357], [6.413, 8.736, 15.576], [8.238, 7.771, 20.092], [5.272, 3.534, 13.961], [1.14, 0.416, 20.3], [7.618, 9.813, 14.204], [4.16, 9.308, 14.35]]}, "run_times": ["melt and quench of 2 cells with the learned potential PET-MAD, 64 runs (162 atoms): 3,067 to 6,773 s each on 4 vCPUs (AMD EPYC, Intel Xeon).", "r²SCAN relaxation, 128 runs (162 atoms): 112 to 903 s each on 16 vCPUs (AMD EPYC, Intel Xeon).", "HSE06 single point, 4 runs (162 atoms): 463 to 796 s each on 16 vCPUs (AMD EPYC)."]}